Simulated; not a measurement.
{"formula": "YAu2Zn2Ga2", "space_group": "R-3m", "property": "plasma frequency and Fermi velocity", "method": {"name": "r²SCAN", "program": "The DFT code and BoltzTraP2 26.3.1", "known_error": "In our tests on 28 metals, its plasma frequencies missed the measured ones by 13% in the median and were mostly too high, most of all in the magnets Fe and FeSn, at 1.7 and 2.6 times the measured."}, "notes": ["BoltzTraP2 interpolated the bands from 169 irreducible k-points. The sums over the Fermi surface are at 300 K, without spin–orbit coupling. The plasma frequency is Drude's, unscreened. All electrons are taken to have one mean free path λ, which isn't calculated. Correlations that make electrons heavier are left out."], "structure": {"cell": {"a": 4.341, "c": 23.402}, "sites": [["Y", "3a", 0, 0, 0], ["Au", "6c", 0, 0, 0.4271], ["Zn", "6c", 0, 0, 0.1409], ["Ga", "6c", 0, 0, 0.2576]], "relaxed_in": "r²SCAN", "starting_structure": "a calculated one from the Alexandria database"}, "values": {"plasma_frequency_eV": 5.58, "rms_fermi_velocity_1e5_m_per_s": 8.2, "resistivity_times_mean_free_path_1e-16_ohm_m2": 13.5, "lowest_plasma_frequency_eV": 4.58, "highest_plasma_frequency_eV": 6.02, "resistivity_times_mean_free_path_along_best_axis_1e-16_ohm_m2": 11.7, "resistivity_times_mean_free_path_along_worst_axis_1e-16_ohm_m2": 19.6}, "ground_state": {"method": "r²SCAN", "program": "dft", "energy_above_hull_meV_per_atom": 84, "magnetic_order": "none"}, "notes_on_the_results": {"notes": ["The plasma frequency is 6.02 eV in the ab plane and 4.58 along c, with a root mean square of 5.58. On their own k-mesh, these sums have 0.32 states per eV and atom at the Fermi level.", "The resistivity times λ is 11.7 × 10⁻¹⁶ Ω m² in the ab plane and 19.6 along c, with a harmonic mean of 13.5."]}, "run_times": {"this_property": ["r²SCAN single point with band energies, 2 runs (7 atoms, 392 k-points): 8 s (bands at 66 k-points) and 12 s (bands at 169 k-points) on 4 vCPUs (AMD EPYC).", "r²SCAN single point with band energies (7 atoms, 392 k-points, bands at 320 k-points): 9 s on 16 vCPUs (AMD EPYC).", "BoltzTraP2, band interpolation and Boltzmann transport, 2 runs (7 atoms, 6 bands): 10 s (66 irreducible k-points) and 10 s (169 irreducible k-points) on 4 vCPUs (AMD EPYC).", "Together these used 5.1 vCPU-minutes."]}}